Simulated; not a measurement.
{"formula": "Rb2PbSnCl6", "space_group": "P2_1/c", "property": "spin–orbit splittings at the band edges", "method": {"name": "r²SCAN with spin–orbit coupling", "program": "dft", "known_error": "In our tests on 11 semiconductors with no atom heavier than tellurium, r²SCAN's split-off energies were typically 5% under the measured ones (in Carrier and Wei, arXiv:cond-mat/0403409), while its gaps are usually too narrow, and its spin splittings have had only one test against measurement (Sakano et al., arXiv:1205.3005)."}, "notes": ["The bands, and so the gap, were made self-consistent with spin–orbit coupling, with no atom moved.", "The crystal has an inversion, which with time reversal keeps every level twofold, so no band's spins are split.", "The remaining notes are on the crystal's structure and ground state.", "Without spin–orbit coupling, the gap in r²SCAN+rVV10 of a halide of Tl or Pb is typically about 10% too narrow.", "With spin–orbit coupling a gap in r²SCAN+rVV10 is usually too narrow, so it needn't be nearer the real one than the gap without."], "structure": {"cell": {"a": 7.365, "b": 7.983, "c": 13.099, "beta": 124.07}, "sites": [["Rb", "4e", 0.28, 0.0811, 0.7503], ["Pb", "2a", 0, 0, 0], ["Sn", "2d", 0.5, 0, 0.5], ["Cl", "4e", 0.1502, 0.0271, 0.2529], ["Cl", "4e", 0.2393, 0.6923, 0.0512], ["Cl", "4e", 0.3691, 0.1971, 0.0519]], "relaxed_in": "r²SCAN+rVV10", "starting_structure": "a calculated one from the Alexandria database"}, "values": {"r²SCAN_gap_without_the_coupling_eV": 2.26, "r²SCAN_gap_with_the_coupling_eV": 1.58, "valence_top_at": "Γ", "conduction_bottom_at": "Γ", "valence_spin_splitting_meV": 0, "valence_spin_splitting_coefficient_α_eV_Å": 0, "conduction_spin_splitting_meV": 0, "conduction_spin_splitting_coefficient_α_eV_Å": 0}, "ground_state": {"method": "r²SCAN+rVV10", "program": "dft", "energy_above_hull_meV_per_atom": 32, "magnetic_order": "none"}, "notes_on_the_results": {"notes": ["Without the coupling, neither edge is a threefold level that lies clear of the other bands, so no split-off energy is given."]}, "run_times": {"this_property": ["r²SCAN single point (20 atoms, 18 k-points): 23 s on 4 vCPUs (Intel Xeon).", "r²SCAN single point (20 atoms, 72 k-points): 8 s on 16 vCPUs (AMD EPYC).", "r²SCAN single point with band energies (20 atoms, 18 k-points, bands at 68 k-points): 14 s on 16 vCPUs (AMD EPYC).", "r²SCAN single point with band energies (20 atoms, 18 k-points, bands at 5 k-points): 30 s on 4 vCPUs (Intel Xeon).", "r²SCAN+SOC single point with band energies (20 atoms, 18 k-points, with a search for the band edges over many further k-points): 18 s on 16 vCPUs (AMD EPYC).", "Together these used 14 vCPU-minutes."]}}